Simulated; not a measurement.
{"formula": "CaVF5", "space_group": "C2/c", "property": "relaxed structure and formation energy", "method": {"name": "r²SCAN+U (U = 1 eV on V)", "program": "dft", "known_error": "On oxides and halides with a U in our tests, it missed measured formation enthalpies by 0.03 eV per atom and volumes by 1% on average. Its competing phases and elements may have used any of our builds. Put on one zero, their energies agreed within 0.13 meV per atom in nine of ten, but about one magnetic run in fifty ended in another state."}, "notes": ["The hull is built from a list of measured and predicted phases of these elements, in the same method. Most of those were relaxed by a learned potential and then loosely by DFT, which in a few left the potential's cell as it was.", "The energies of the metals with a U, and of O₂, F₂ and Cl₂, each have a shift that is fitted to measured formation enthalpies.", "In our tests on fluorides of Cr and Co, the method favoured the metal's higher valence by about 0.2 eV per metal atom, which bears on the energy above the hull.", "A label such as F1 counts that element's sites, in the structure's order.", "The formation energy is relative to fcc Ca, V's fitted energy and F₂'s fitted energy.", "The relaxed crystal is itself among the listed phases, one from the Materials Project.", "In our tests on five chlorides and bromides, the gap in r²SCAN with a U was up to 1.5 eV too narrow. We have tested no fluoride, whose gap may be several eV too narrow.", "r²SCAN+U can choose the wrong magnetic order, or give one to a crystal that really has none."], "caution": "Some of these results are doubtful; see the notes after them.", "structure": {"cell": {"a": 9.044, "b": 6.463, "c": 7.686, "beta": 115.29}, "sites": [["Ca", "4e", 0, 0.4536, 0.25], ["V", "4a", 0, 0, 0], ["F", "4e", 0, 0.0875, 0.25], ["F", "8f", 0.0118, 0.2956, 0.9686], ["F", "8f", 0.2304, 0.02, 0.6192]], "relaxed_in": "r²SCAN+U (U = 1 eV on V)", "before_relaxation": {"source": "a calculated one from the Open Quantum Materials Database", "space_group": "C2/c", "cell": {"a": 8.491, "b": 6.161, "c": 7.395, "beta": 113.48}, "sites": [["Ca", "4e", 0, 0.4618, 0.25], ["V", "4a", 0, 0, 0], ["F", "4e", 0, 0.086, 0.25], ["F", "8f", 0.0678, 0.3002, 0.9914], ["F", "8f", 0.2252, 0.0965, 0.6297]]}}, "values": {"formation_energy_eV_per_atom": -3.652, "energy_above_hull_meV_per_atom": 0, "band_gap_eV": 1.88, "gap_is_direct": true, "least_direct_gap_eV": 1.88, "density_g_per_cm3": 3.04, "volume_Å3_per_atom": 14.51, "magnetic_order": "antiferromagnetic", "kind_of_order_is_decided_in_this_method": true, "net_moment_μB_per_formula_unit": 0.0, "dimensions_of_bonding": 3, "is_polar": false, "nearest_neighbours_Å": {"V–F": 1.89, "Ca–F": 2.21}, "neighbours": {"Ca": "7 F at 2.21 to 2.44 Å [distorted CaF₇ pentagonal bipyramid]", "V": "6 F (2 at 1.89, 2 at 1.93 and 2 at 2.00 Å) [VF₆ octahedron, angles 82 to 98°]", "F1": "2 V at 2.00 Å (147° apart) and 1 Ca at 2.37 Å", "F2": "1 V at 1.93 Å and 2 Ca at 2.30 and 2.44 Å", "F3": "1 V at 1.89 Å and 1 Ca at 2.21 Å"}, "shortest_distances_of_other_pairs_Å": {"Ca–V": 3.51, "V–V": 3.84, "Ca–Ca": 3.89}, "lowest_mixture_of_other_formulas": [{"formula": "VF3", "space_group": "R-3c", "share_of_atoms": 0.571, "formation_energy_eV_per_atom": -3.192}, {"formula": "CaF2", "space_group": "Fm-3m", "share_of_atoms": 0.429, "formation_energy_eV_per_atom": -4.259, "structure_is_from": "the Materials Project"}], "energy_above_that_mixture_meV_per_atom": -3}, "notes_on_the_results": {"notes": ["DFT reaches this structure both by itself and after a learned potential has taken the relaxation's first steps. No distortion of lower symmetry was looked for, except any that an order of spins or orbitals brings, so the crystal may be unstable against one.", "The crystal's relaxation moved far from the starting structure.", "Through its 7 F, Ca shares edges with 2 Ca and 2 V, and corners with 4 V. Through its 6 F, V shares edges with 2 Ca, and corners with 4 Ca and 2 V (V–F–V 147°).", "Another structure of this formula, one from the Materials Project in space group P2_1/c, lies 3 meV per atom above the crystal, which counts as a tie, and its volume is about 2% smaller.", "Occupations of the d shells' natural orbitals, out of 1 for each spin, with U = 1 eV on V: V, majority 0.99 × 2, 0.23, 0.16, 0.13 and minority 0.19, 0.15, 0.10, 0.07, 0.06.", "The electrons with a U may settle in several states, and this is the lowest that a search found in this cell.", "The band gap is direct, at the zone-boundary point k = (0.5, 0.5, 0). Here k is in the reciprocal axes of the conventional cell."]}, "run_times": {"relaxation_and_ground_state": ["The learned potential PET-OMat, first guess at the structure, which DFT may not use (14 atoms): 14 s on 4 vCPUs (AMD EPYC).", "r²SCAN+U single point, 16 runs: from 9 s (14 atoms, 32 k-points, light settings) to 47 s (28 atoms, 18 k-points, spin-polarised, light settings) on 4 vCPUs (Intel Xeon), summing to 6.4 min.", "r²SCAN+U single point, 5 runs (spin-polarised): from 7 s (28 atoms, 24 k-points, light settings) to 19 s (14 atoms, 196 k-points) on 16 vCPUs (AMD EPYC), summing to 54 s.", "r²SCAN+U search for the lowest filling of the orbitals, 3 runs (14 atoms, spin-polarised, light settings): from 16 s (12 k-points) to 7.6 min (16 k-points) on 4 vCPUs (Intel Xeon), summing to 10 min.", "r²SCAN+U relaxation, 3 runs (14 atoms, spin-polarised): from 8 s (32 k-points, 2 steps) to 12 s (48 k-points, 6 steps) on 16 vCPUs, summing to 30 s.", "r²SCAN+U single point with band energies, 2 runs (14 atoms, 196 k-points, spin-polarised): 20 s (bands at 189 k-points) and 27 s (bands at 54 k-points) on 16 vCPUs (AMD EPYC).", "Together these used 1.7 vCPU-hours."]}}